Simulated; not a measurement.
{"formula": "La2Ni4SnP3", "space_group": "P-4m2", "property": "orbital make-up of the electronic states", "method": {"name": "r²SCAN, with Löwdin's projections of the states", "program": "our DFT code", "known_error": "In our tests on 61 crystals, our DFT code and VASP agreed within 0.05 eV on a centre and 1 point on a share nine times in ten, but another choice of orbitals often changes a share by 10 to 60% of itself, and typically moves a centre by 0.1 eV, or by 0.3 for an early metal's d and 0.7 for a metal's p."}, "notes": ["Our DFT code projects the states on free atoms' orbitals, made orthogonal by Löwdin's method, and our own script averages over energy, so counts and shares are approximate.", "A shell's centre is the mean energy of the middle 80% of its filled states, over all its element's atoms, and its marks are the means around their 10% and 90% points. Its count includes its share of the bonds, so a formally empty shell has one too.", "Energies are from the Fermi level, and states are counted down to −12 eV, or −17 for La 5d, Sn 5s, Sn 5p and P 3p. A shell may have gaps between its marks, so its centre is a mean and needn't be a level. Weight in a distant band can pull a mark far out, and the centre too.", "Densities of states are of both spins, and are converged to about 5%, except beside narrow peaks and in dips. Those at the Fermi level are averaged over about 0.1 eV, so beside a steep edge they take in its tail.", "The rest of the states lies in shells that aren't named, such as most elements' outer s, or in no orbital, as between the atoms. Most metals' empty p shells aren't projected on, so their neighbours' counts and shares take in part of that weight.", "The d shell of La is wide enough to take in part of the neighbours' states, so its weight in the filled states and at the Fermi level can be too high.", "The f shell of La is empty in the free atom, so its count is mixed in from other states, and its weight in the filled states and at the Fermi level depends much on the projection.", "These states are calculated without spin–orbit coupling, which would split Sn 5p."], "values": {"filled_shells": {"La 5d": {"electrons_per_atom": 2.3, "centre_eV": -3.15, "lower_mark_eV": null, "upper_mark_eV": -0.5}, "La 4f": {"electrons_per_atom": 0.2, "centre_eV": -2.01, "lower_mark_eV": -5.4, "upper_mark_eV": -0.3}, "Ni 3d": {"electrons_per_atom": 8.9, "centre_eV": -2.05, "lower_mark_eV": -3.8, "upper_mark_eV": -0.8}, "Sn 5s": {"electrons_per_atom": 1.4, "centre_eV": -7.84, "lower_mark_eV": -10.9, "upper_mark_eV": -2.5}, "Sn 5p": {"electrons_per_atom": 2.7, "centre_eV": null, "lower_mark_eV": null, "upper_mark_eV": -0.8}, "P 3p": {"electrons_per_atom": 3.8, "centre_eV": -4.19, "lower_mark_eV": -6.3, "upper_mark_eV": -1.2}}, "states_at_the_fermi_level_per_eV_per_atom": 0.58, "mean_states_per_eV_per_atom_in_ranges_from_the_fermi_level": {"−1.5 to 0 eV": 0.83, "−0.3 to 0 eV": 0.54, "0 to 0.3 eV": 0.48, "0 to 1.5 eV": 0.31}, "shares_at_the_fermi_level_percent": {"Ni 3d": 47, "P 3p": 19, "La 5d": 16, "Sn 5p": 5, "La 4f": 3, "Sn 5s": 2, "the rest": 7}, "states_at_the_fermi_level_per_eV_per_atom_of_its_element": {"La 5d": 0.47, "La 4f": 0.099, "Ni 3d": 0.68, "Sn 5s": 0.11, "Sn 5p": 0.26, "P 3p": 0.37}}, "structure": {"cell": {"a": 4.115, "c": 9.748}, "sites": [["La", "2g", 0, 0.5, 0.2322], ["Ni", "1a", 0, 0, 0], ["Ni", "1b", 0.5, 0.5, 0], ["Ni", "2g", 0, 0.5, 0.6423], ["Sn", "1c", 0.5, 0.5, 0.5], ["P", "1d", 0, 0, 0.5], ["P", "2g", 0, 0.5, 0.8788]], "relaxed_in": "r²SCAN", "starting_structure": "a calculated one from the Alexandria database"}, "ground_state": {"method": "r²SCAN", "program": "our DFT code", "energy_above_hull_meV_per_atom": 106, "magnetic_order": "none"}, "notes_on_the_results": {"notes": ["Part of Sn 5p lies far down, among the s bands, which pull its lower mark down to −9.9 eV, and can pull its centre too, which comes out at −3.92 eV, so neither is given as a value.", "Part of La 5d lies far down, among the s bands, which pull its lower mark down to −9.2 eV, so that isn't given as a value.", "Within 1.5 eV of the Fermi level the density of states, per eV and atom and averaged over about 0.1 eV, is highest (1.44) at the lower end of that range. Within 1.5 eV of the Fermi level it is lowest (0.15) at +0.75 eV."]}, "run_times": {"this_property": ["Our DFT code, r²SCAN single point with density of states (10 atoms, 324 k-points, 1,792-point k-mesh for the density of states): 35 s on 16 vCPUs (AMD EPYC)."]}}